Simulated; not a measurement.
{"formula": "La3Mn2N6", "space_group": "I4/mmm", "property": "electric field gradients and quadrupole couplings", "method": {"name": "r²SCAN", "program": "dft", "known_error": "In our tests on 74 crystals, none a known magnet or with a U, 83 quadrupole couplings lay typically 10% from the measured ones, but small ones can be far off, and in four salts with nearly degenerate d orbitals Fe's Mössbauer splittings were mostly 1.6 to 3 times too large."}, "notes": ["The gradients are for atoms at rest. Vzz is the tensor's principal value of largest size. A coupling is the size of eQVzz/h, for the isotope's tabulated quadrupole moment Q (Stone, IAEA, INDC(NDS)-0833, 2021). A site's number counts its element's sites in the structure's order.", "The gradients are those of the magnetic state, whose order, uneven filling of the orbitals or slight distortion can give a site a gradient or an asymmetry that the structure's symmetry forbids. Where it makes a site's atoms differ, the largest is given. An NQR line leaves out the hyperfine field of that order, which would split it.", "The remaining notes are on the crystal's structure and ground state.", "r²SCAN can give a metal moments that are too large, or that the real one lacks, and can choose the wrong order."], "caution": "Some of these results are doubtful; see the notes after them.", "values": {"sites": {"La1": {"Vzz_1e21_V_per_m2": -16.7, "asymmetry": 0.0, "isotope": "139La", "quadrupole_coupling_size_MHz": 83.4, "highest_NQR_line_MHz": 17.9}, "La2": {"Vzz_1e21_V_per_m2": -6.37, "asymmetry": 0.0, "isotope": "139La", "quadrupole_coupling_size_MHz": 31.7, "highest_NQR_line_MHz": 6.8}, "Mn": {"Vzz_1e21_V_per_m2": 4.84, "asymmetry": 0.0, "Vzz_axis": "along c (towards a neighbouring N)", "isotope": "55Mn", "quadrupole_coupling_size_MHz": 38.7, "highest_NQR_line_MHz": 11.6}, "N1": {"Vzz_1e21_V_per_m2": 2.24, "asymmetry": 0.0, "isotope": "14N", "quadrupole_coupling_size_MHz": 1.11, "highest_NQR_line_MHz": 0.83}, "N2": {"Vzz_1e21_V_per_m2": -2.93, "asymmetry": 0.95, "isotope": "14N", "quadrupole_coupling_size_MHz": 1.45, "highest_NQR_line_MHz": 1.43}}}, "structure": {"cell": {"a": 3.858, "c": 20.177}, "sites": [["La", "2a", 0, 0, 0], ["La", "4e", 0, 0, 0.1798], ["Mn", "4e", 0, 0, 0.3951], ["N", "4e", 0, 0, 0.3054], ["N", "8g", 0, 0.5, 0.0868]], "relaxed_in": "r²SCAN", "starting_structure": "a calculated one from the Alexandria database"}, "ground_state": {"method": "r²SCAN", "program": "dft", "energy_above_hull_meV_per_atom": 36, "magnetic_order": "antiferromagnetic"}, "notes_on_the_results": {"notes": ["By Löwdin's projections, Mn's d orbitals hold 5.33 electrons, and dxy + dx²−y² − (dxz + dyz)/2 − dz² is −0.05, with z along the axis of Vzz. These counts move charge from anions to cations, so they compare only between sites with like neighbours, and to about 0.03 electron. A positive imbalance makes Vzz more positive, but uneven p orbitals, which aren't counted, often outweigh it.", "At La1, La2, N1 and N2, a coarser mesh of k-points may change the gradient by up to a quarter, or by 0.04 × 10²¹ V/m² where it is small.", "Where the asymmetry is near 1, Vzz's sign and axis say little."]}, "run_times": {"this_property": ["r²SCAN single point with electric field gradients, 2 runs (11 atoms, spin-polarised): 35 s (675 k-points) and 52 s (1,600 k-points) on 16 vCPUs (AMD EPYC).", "r²SCAN single point (11 atoms, 675 k-points, spin-polarised): 29 s on 16 vCPUs (AMD EPYC).", "Together these used 31 vCPU-minutes."]}}